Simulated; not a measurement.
{"material": "amorphous Si₆₇B₁₉Al₁₄ oxide", "nominal_atomic_percent": {"Al": 4.94, "B": 6.7, "O": 64.73, "Si": 23.63}, "how_its_cells_were_made": "The learned potential PET-MAD-S 1.6 cooled 6 melts of about 102 atoms (starting temperature 4100 to 4500 K) at 110 to 120 K/ps, with its pressure corrected to DFT's, to 45% of their starting temperature, and then to 300 K in a few ps. VASP, in r²SCAN+rVV10 without spin, then relaxed each glass's atoms and volume at 0 K. Springs kept the hot anions from pairing. So fast a quench leaves more disorder than a real glass has, and the composition may really crystallise or unmix.", "caution": "Some of these results are doubtful; see the notes after them.", "cell": "Number 1 of 6. One cell's values scatter about the glass's.", "atoms_in_the_cell": {"Al": 5, "B": 7, "O": 66, "Si": 24}, "structure": {"method": "A learned potential's quench, last relaxed in r²SCAN+rVV10 by our DFT code.", "cubic_cell_side_angstrom": 11.544, "positions_angstrom": {"Al": [[1.45, 8.81, 3.71], [10.85, 1.74, 2.48], [3.93, 5.13, 0.97], [4.24, 7.59, 10.19], [5.85, 0.27, 2.42]], "B": [[5.51, 3.98, 10.65], [1.62, 0.38, 9.0], [8.76, 5.3, 6.94], [2.4, 8.65, 8.14], [9.29, 3.8, 3.82], [6.39, 7.6, 2.93], [3.13, 10.11, 2.13]], "O": [[3.67, 6.93, 4.92], [0.02, 9.07, 2.87], [10.28, 8.02, 8.06], [7.86, 7.7, 9.26], [2.4, 7.42, 2.68], [0.42, 5.14, 10.61], [9.53, 1.75, 1.35], [2.7, 9.96, 3.38], [5.06, 7.97, 2.85], [10.06, 6.89, 10.44], [11.38, 3.51, 8.58], [6.11, 4.43, 5.07], [9.15, 5.69, 8.18], [0.78, 1.08, 8.22], [2.66, 4.33, 8.07], [4.34, 3.69, 9.94], [10.42, 0.73, 10.57], [6.77, 10.52, 1.89], [10.87, 9.8, 9.8], [7.38, 10.23, 9.02], [2.6, 4.08, 0.87], [7.97, 6.07, 6.12], [4.23, 6.2, 9.21], [4.08, 11.09, 1.86], [6.19, 1.08, 8.94], [8.39, 4.7, 3.82], [1.3, 11.36, 10.2], [5.46, 2.14, 6.15], [10.21, 2.97, 3.69], [7.36, 8.02, 2.1], [8.02, 1.94, 5.58], [4.28, 11.14, 10.75], [6.18, 0.71, 4.05], [3.42, 6.95, 0.2], [5.0, 10.41, 8.21], [2.86, 1.45, 0.49], [1.08, 2.69, 10.75], [2.87, 0.1, 8.54], [1.22, 9.33, 7.92], [9.28, 9.84, 2.02], [7.96, 9.28, 11.39], [10.36, 1.82, 6.78], [0.79, 7.31, 0.55], [2.67, 9.35, 1.03], [11.47, 10.54, 0.74], [4.19, 5.52, 2.63], [3.19, 9.0, 9.31], [5.48, 1.32, 1.05], [6.7, 6.72, 3.94], [3.53, 3.84, 5.61], [8.04, 1.53, 10.72], [2.9, 7.73, 7.31], [9.18, 4.1, 6.42], [5.44, 4.75, 0.2], [6.78, 11.45, 6.62], [10.03, 3.31, 10.82], [1.12, 3.04, 6.37], [6.67, 3.56, 10.08], [8.21, 2.49, 8.22], [1.32, 8.12, 5.25], [10.96, 0.12, 3.07], [5.22, 4.42, 7.53], [0.77, 2.39, 1.83], [1.67, 5.65, 6.08], [5.65, 8.54, 10.35], [0.84, 7.56, 9.56]], "Si": [[0.16, 2.36, 7.49], [5.08, 3.7, 6.09], [1.83, 2.7, 0.67], [2.25, 7.78, 1.04], [8.92, 2.54, 6.78], [7.25, 5.5, 4.77], [6.59, 1.13, 5.54], [3.91, 6.9, 3.33], [9.3, 7.08, 8.99], [11.48, 3.66, 10.18], [11.53, 8.74, 8.8], [4.17, 0.57, 0.51], [2.36, 7.11, 5.89], [11.36, 11.01, 10.77], [10.8, 10.31, 2.22], [6.4, 11.2, 8.17], [3.85, 10.61, 9.3], [7.84, 9.45, 1.45], [0.11, 6.69, 10.73], [7.17, 8.96, 10.03], [2.23, 4.2, 6.51], [9.5, 1.84, 11.32], [7.25, 2.18, 9.49], [4.1, 4.7, 8.7]]}}, "density": {"method": "The volume that VASP's r²SCAN+rVV10 gave after the learned potential's quench.", "known_error": "It was 4% from the measured density (root mean square) in 45 oxide glasses and dense films.", "g_per_cm3": 2.09}, "thermal_conductivity": {"method": "Calculated by the harmonic theory of Allen and Feldman, in r²SCAN+rVV10 without spin, by our plane-wave PAW DFT code. That relaxed the cell's atoms again at its volume, to 0.003 eV/Å, and found its force constants by perturbation theory, at 500 eV and Γ. They were interpolated to 4×4×4 wavevectors, with the long-ranged forces of the Born charges. A mode's diffusivity sums its couplings to the others by the heat flux, and we gave that sum's delta function a Gaussian's standard deviation of 1.5 meV, which is four spacings of the lower half of the modes. The modes have Bose–Einstein statistics, and the structure is frozen at every temperature. Anharmonicity, the long free paths of sound waves, any electrons' heat and a film's interfaces are left out.", "known_error": "It usually reads low, and it failed its check on films. For about 55 bulk oxide glasses at room temperature, it gave a median 0.8 of the measured value, and 0.65 to 1.1 for eight in ten. About a quarter of those were measured as diffusivities, which we multiplied by our own heat capacities. For 19 oxide and nitride films the median was 0.8 too, but that range was 0.5 to 1.6, and it predicted the changes between one laboratory's films no better than assuming none. In–Zn and In–Ga–Zn oxides read 0.45 to 0.75, and no oxide of Hf or Zr could be checked. Other temperatures are nearly unchecked, and the cold values can be much lower still, as Si₃N₄'s was at 100 K.", "at_300_k_w_per_m_k": 0.797, "along_x_y_and_z_at_300_k_w_per_m_k": [0.803, 0.82, 0.768], "by_temperature_w_per_m_k": {"100 K": 0.402, "150 K": 0.554, "200 K": 0.661, "250 K": 0.739, "300 K": 0.797, "400 K": 0.878, "500 K": 0.929, "600 K": 0.963}}, "dielectric_response": {"method": "Perturbation theory in r²SCAN+rVV10 by our DFT code, on a shifted 2×2×2 mesh, with the ions' part from the harmonic modes at Γ. One soft mode can dominate that part in a cell.", "known_error": "These weren't themselves checked against measurements. In 356 oxide cells both constants were a median 2% above those of a method in VASP, whose static constant erred by about 25% against measured oxides. That one was 1.6 to 1.8 times too high for five of nine films with much La or Zr, and only 0.4 to 0.6 of the four highest measured constants, those of Nb₂O₅, SrTa₂O₆, LaLuO₃ and a bismuth borate.", "electronic_dielectric_constant": 2.11, "static_dielectric_constant": 3.8, "mean_born_charges_e": {"Al": 2.67, "B": 2.13, "O": -1.58, "Si": 3.16}}, "notes_on_the_results": {"caution": ["In this cell, as last relaxed in r²SCAN+rVV10 by our DFT code, boron has only two neighbours within 2 Å at 1 of 7 sites. The learned potential's fast quench often leaves such atoms, which a real glass needn't have. In r²SCAN+rVV10, cells with them typically have a harmonic mode at 1,800 to 2,100 cm⁻¹, which cells without them lack."]}, "run_times": ["r²SCAN+rVV10 relaxation, perturbation theory with a field and Allen–Feldman sums in our DFT code (102 atoms): 416 s on 16 vCPUs (AMD EPYC)."]}